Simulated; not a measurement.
{"formula": "La3NiRu", "space_group": "Pmmn", "property": "Bader charges", "method": {"name": "r²SCAN, with Bader's analysis of the density", "program": "our DFT code", "known_error": "In our tests on over 100 crystals, our DFT code's and VASP's mean charges of an element differed by 0.01 e in the median, and by about 0.3 e at most, in perchlorates, where our DFT code's match a calculation with all the electrons."}, "notes": ["Sites are numbered by element in the order of the structure's list, and are given only where an element's atoms differ by 0.05 e or more.", "A Bader charge is not an oxidation state: in a salt it's usually smaller, and in an alloy it also counts how the atoms share the space.", "Our own script averages the atoms' charges, and gives any maximum of the density on a bond between two like atoms of a non-metal or metalloid to those atoms.", "Electrons between the atoms, as in an electride, count as an atom's unless the density has a maximum there."], "caution": "The crystal's structure or ground state is in some doubt; see the notes after the results.", "values": {"mean_charges_e": {"La": 0.94, "Ni": -1.26, "Ru": -1.57}, "charges_of_unlike_sites_e": {"La1": 0.76, "La2": 1.03}, "mean_basin_volumes_Å3": {"La": 26.5, "Ni": 23.9, "Ru": 26.9}}, "structure": {"origin_choice": 2, "cell": {"a": 3.926, "b": 10.012, "c": 6.633}, "sites": [["La", "2a", 0.25, 0.25, 0.2472], ["La", "4e", 0.25, 0.0662, 0.7394], ["Ni", "2b", 0.25, 0.75, 0.0689], ["Ru", "2b", 0.25, 0.75, 0.4661]], "relaxed_in": "r²SCAN", "starting_structure": "a calculated one from the Alexandria database"}, "ground_state": {"method": "r²SCAN", "program": "our DFT code", "energy_above_hull_meV_per_atom": 83, "magnetic_order": "ferromagnetic", "kind_of_order_is_decided_in_this_method": false}, "notes_on_the_results": {"notes": ["The remaining notes are on the crystal's structure and ground state.", "The magnetic order is undecided, since a rougher run with opposed spins, which are slight within the atomic spheres, ended near or below parallel spins and wasn't followed up. DFT often gives a metal weak moments that the real one lacks, so this one's may not be real."]}, "run_times": {"this_property": ["Our DFT code, r²SCAN single point with Bader charges (10 atoms, 336 k-points, spin-polarised): 52 s on 16 vCPUs (AMD EPYC)."]}}